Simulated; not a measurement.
{"formula": "ZnPt3O8", "space_group": "R-3m", "property": "magnetocrystalline anisotropy and orbital moments", "method": {"name": "r²SCAN with spin–orbit coupling, by second variation with a local stand-in for r²SCAN's exchange–correlation kernel in the spins' response", "program": "dft", "known_error": "On 20 ferromagnetic metals in our tests, given their measured structures and orders, it had the measured easy direction for 15 and the anisotropy constant within a factor of two for 10, but another order can reverse its sign."}, "notes": ["These values belong to the calculated collinear order, which may well not be the real one, and another order would have others.", "The finest k-mesh has 2,744 points, with 86 empty bands and a smearing of 0.1 eV.", "An element's sites are numbered as they come in the structure.", "The remaining notes are on the crystal's structure and ground state.", "Without a U, r²SCAN+rVV10 can turn an insulating oxide or halide with moments into a metal.", "r²SCAN+rVV10 can give a metal moments that are too large, or that the real one lacks, and can choose the wrong order."], "structure": {"cell": {"a": 6.211, "c": 12.484}, "sites": [["Zn", "3a", 0, 0, 0], ["Pt", "9e", 0.5, 0, 0], ["O", "6c", 0, 0, 0.2561], ["O", "18h", 0.1599, 0.8401, 0.593]], "relaxed_in": "r²SCAN+rVV10", "starting_structure": "a calculated one from the Alexandria database"}, "values": {"anisotropy_constant_MJ_per_m3": null}, "ground_state": {"method": "r²SCAN+rVV10", "program": "dft", "energy_above_hull_meV_per_atom": 160, "magnetic_order": "ferromagnetic"}, "notes_on_the_results": {"notes": ["None of the figures below is given as a value, since it is an oxide or a halide that comes out as a metal, which is often false and then spoils the anisotropy.", "Spin–orbit coupling is added to the collinear state by second variation. In r²SCAN the spin moments within atomic spheres are Zn 0.08, Pt 0.18, O2 0.19 μB. The net spin moment gives μ₀M = 0.17 T.", "The spins come out lying in the plane at right angles to c. Along c they cost 0.302 meV per magnetic atom more, so K = −1.04 MJ/m³, to within about 0.12 from the k-points and their smearing.", "Orbital moments within atomic spheres, in second variation, with the spins along c and then along a, and positive where parallel to the atom's spin: Zn 0.002 and −0.001; Pt 0.004 and 0.086; O2 0.007 and 0.018 μB."]}, "run_times": {"this_property": ["r²SCAN single point with force-theorem magnetic anisotropy, 2 runs (12 atoms, 7×7×7 k-mesh, spin-polarised): 26 s and 64 s (14×14×14 k-mesh for the non-self-consistent bands) on 16 vCPUs (AMD EPYC).", "pymatgen, Ewald sums of magnetic dipoles: 1 s on 4 vCPUs (AMD EPYC).", "Together these used 24 vCPU-minutes."]}}